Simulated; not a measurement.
{"formula": "Ca2La4Bi3N2", "space_group": "I4/mmm", "property": "electric field gradients and quadrupole couplings", "method": {"name": "r²SCAN+rVV10", "program": "dft", "known_error": "In our tests on 74 crystals, 83 quadrupole couplings of various elements lay typically 10% from the measured ones, and within 25% four times in five, though small ones can be far off."}, "notes": ["Spin–orbit coupling is left out, which can move the gradients at and beside Bi. In our tests it moved some heavy elements' by next to nothing, and Bi's in Bi₂Se₃ by over half."], "caution": "Some of these results are doubtful; see the notes after them.", "structure": {"cell": {"a": 4.951, "c": 26.162}, "sites": [["Ca", "4e", 0, 0, 0.3044], ["La", "8g", 0, 0.5, 0.0888], ["Bi", "2a", 0, 0, 0], ["Bi", "4e", 0, 0, 0.1807], ["N", "4e", 0, 0, 0.3954]], "relaxed_in": "r²SCAN+rVV10", "starting_structure": "a calculated one from the Alexandria database"}, "values": {"sites": null}, "ground_state": {"method": "r²SCAN+rVV10", "program": "dft", "energy_above_hull_meV_per_atom": 87, "magnetic_order": "none"}, "notes_on_the_results": {"notes": ["The gradients are for atoms at rest. Vzz is the tensor's principal value of largest size, in 10²¹ V/m², and η its asymmetry. C_Q is the size of eQVzz/h, for ²⁰⁹Bi, which has spin 9/2 and Q = −422 mb (arXiv:2503.19488). A site's number counts its element's sites in the structure's order. None is given as a value, since a gradient at Bi didn't settle.", "At Bi1, Vzz = +11.1 along c and η = 0, so ²⁰⁹Bi has C_Q = 113 MHz and its highest NQR line at 18.9 MHz.", "The gradient at Bi2 didn't settle, since its Vzz of about −2.61 changes by 0.78 on a coarser mesh of k-points.", "By Löwdin's projections, Bi1's p orbital along the axis of Vzz holds 1.21 electrons, and the two across it 1.35 each on average. These counts move charge from anions to cations, so they compare only between sites with like neighbours, and to about 0.03 electron. In our tests an imbalance of under 0.2 electron followed the gradient poorly.", "Vzz at other sites: Ca −4.93, La −25.4, N +1.70.", "At another element's site that isn't called unsure, a coarser mesh of k-points may change the gradient by up to a quarter, or by 0.04 × 10²¹ V/m² where it is small."]}, "run_times": {"this_property": ["r²SCAN+rVV10 single point with electric field gradients (11 atoms, 675 k-points, 800 eV cutoff): 30 s on 16 vCPUs (AMD EPYC).", "r²SCAN+rVV10 single point with electric field gradients (11 atoms, 288 k-points, 800 eV cutoff): 84 s on 4 vCPUs (AMD EPYC).", "r²SCAN+rVV10 single point (11 atoms, 288 k-points): 46 s on 4 vCPUs (AMD EPYC).", "Together these used 17 vCPU-minutes."]}}